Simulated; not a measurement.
{"formula": "Li6MnSe4", "space_group": "P6_3mc", "property": "electric field gradients and quadrupole couplings", "method": {"name": "r²SCAN", "program": "dft", "known_error": "In our tests on 74 crystals, none a known magnet or with a U, 83 quadrupole couplings lay typically 10% from the measured ones, but small ones can be far off, and in four salts with nearly degenerate d orbitals Fe's Mössbauer splittings were mostly 1.6 to 3 times too large."}, "notes": ["The gradients are for atoms at rest. Vzz is the tensor's principal value of largest size. A coupling is the size of eQVzz/h, for the isotope's tabulated quadrupole moment Q (Stone, IAEA, INDC(NDS)-0833, 2021). A site's number counts its element's sites in the structure's order.", "The gradients are those of the magnetic state, whose order, uneven filling of the orbitals or slight distortion can give a site a gradient or an asymmetry that the structure's symmetry forbids. Where it makes a site's atoms differ, the largest is given. An NQR line leaves out the hyperfine field of that order, which would split it.", "The remaining notes are on the crystal's structure and ground state.", "r²SCAN can choose the wrong magnetic order, or give one to a crystal that really has none."], "caution": "Some of these results are doubtful; see the notes after them.", "structure": {"cell": {"a": 8.539, "c": 6.664}, "sites": [["Li", "6c", 0.1513, 0.8487, 0], ["Li", "6c", 0.4602, 0.5398, 0.3636], ["Mn", "2b", "1/3", "2/3", 0.7298], ["Se", "2b", "1/3", "2/3", 0.1022], ["Se", "6c", 0.1748, 0.8252, 0.609]], "relaxed_in": "r²SCAN", "starting_structure": "a guess, made by putting other elements into another crystal's structure, and relaxing or resizing it with learned potentials"}, "values": {"sites": {"Li1": {"Vzz_1e21_V_per_m2": 0.078, "asymmetry": 0.66, "isotope": "7Li", "quadrupole_coupling_size_MHz": 0.076, "highest_NQR_line_MHz": 0.041}, "Li2": {"Vzz_1e21_V_per_m2": 0.078, "asymmetry": 0.2, "isotope": "7Li", "quadrupole_coupling_size_MHz": 0.076, "highest_NQR_line_MHz": 0.038}, "Mn": {"Vzz_1e21_V_per_m2": 0.32, "asymmetry": 0.02, "Vzz_axis": "along c (towards a neighbouring Se)", "isotope": "55Mn", "quadrupole_coupling_size_MHz": 2.56, "highest_NQR_line_MHz": 0.769}, "Se1": {"Vzz_1e21_V_per_m2": 2.3, "asymmetry": 0.0}, "Se2": {"Vzz_1e21_V_per_m2": 2.78, "asymmetry": 0.9}}}, "ground_state": {"method": "r²SCAN", "program": "dft", "energy_above_hull_meV_per_atom": 59, "magnetic_order": "antiferromagnetic"}, "notes_on_the_results": {"notes": ["Among the atoms of Mn, Vzz lies along 2 different directions.", "By Löwdin's projections, Mn's d orbitals hold 5.46 electrons, and dxy + dx²−y² − (dxz + dyz)/2 − dz² is 0.00, with z along the axis of Vzz. These counts move charge from anions to cations, so they compare only between sites with like neighbours, and to about 0.03 electron. A positive imbalance makes Vzz more positive, but uneven p orbitals, which aren't counted, often outweigh it.", "Where the asymmetry is near 1, Vzz's sign and axis say little.", "The remaining notes are on the crystal's structure and ground state.", "Another structure of this formula, one built by analogy in space group P4_2/nmc, lies 47 meV per atom below the crystal.", "Without a U, the gap in r²SCAN of a compound with moments on an open d shell can be several times too narrow."]}, "run_times": {"this_property": ["r²SCAN single point with electric field gradients (44 atoms, 108 k-points, spin-polarised): 3.5 min on 16 vCPUs (Intel Xeon).", "r²SCAN single point (44 atoms, 108 k-points, spin-polarised): 3.3 min on 16 vCPUs (Intel Xeon).", "Together these used 1.8 vCPU-hours."]}}